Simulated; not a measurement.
{"formula": "MnNpSe4", "space_group": "P2/m", "property": "effective masses", "method": {"name": "r²SCAN+rVV10 without spin–orbit coupling or phonons, as the bare bands' conductivity masses, averaged over each edge's carriers at 300 K", "program": "The DFT code and BoltzTraP2 26.3.1", "known_error": "We have no test on magnets or on f bands, whose masses depend strongly on the functional."}, "notes": ["The layers lie in the ab plane.", "A carrier's mass is the harmonic mean over directions.", "The distance to the next band is the least at one k-point, among the states within 0.1 eV of the edge.", "A density-of-states mass is that of one band with both spins which would hold as many carriers.", "The moments are held in their order, which a real crystal may have lost at 300 K. Another order, even of nearly the same energy, can halve or double a heavy mass.", "In reality an actinide's 5f bands are much changed by spin–orbit coupling and by correlation, which are left out, so the figures for any edge that is made of them are only a rough guide.", "Coordinates of k are in the reciprocal axes of the conventional cell.", "The remaining notes are on the crystal's structure and ground state.", "A partly filled 5f shell has several states in r²SCAN, and a calculation can end in one that is up to 0.1 eV per atom above the lowest, with another gap and another ranking of the magnetic orders.", "The ground state's moments on neptunium are the spins alone, without the orbital moments that spin–orbit coupling brings. The real moments on neptunium, and their order, may be quite different, or they may vanish.", "r²SCAN puts the filled 5f levels of neptunium too high and the empty ones too low, so the real gap may be much wider than r²SCAN's.", "With spin–orbit coupling a gap in r²SCAN+rVV10 is usually too narrow, so it needn't be nearer the real one than the gap without.", "r²SCAN+rVV10 can choose the wrong magnetic order, or give one to a crystal that really has none."], "caution": "Some of these results are doubtful; see the notes after them.", "structure": {"cell": {"a": 6.494, "b": 3.879, "c": 6.022, "beta": 89.82}, "sites": [["Mn", "1a", 0, 0, 0], ["Np", "1e", 0.5, 0.5, 0], ["Se", "2m", 0.3047, 0, 0.2621], ["Se", "2n", 0.1366, 0.5, 0.7615]], "relaxed_in": "r²SCAN+rVV10", "starting_structure": "a calculated one from the Alexandria database"}, "values": {"electron_mass_mₑ": 0.56, "electron_masses_by_direction_mₑ": {"at 13° from a": 0.34, "along b": 0.75, "at 13° from the normal to the ab plane": 0.9}, "electron_mass_within_layers_mₑ": 0.48, "electron_density_of_states_mass_mₑ": 0.69, "effective_density_of_conduction_states_at_300_K_per_cm3": 1.4e+19, "conduction_bottom_at": "near k = (0.36, 0, −0.31)", "distance_to_the_next_conduction_band_of_its_spin_eV": 0.7, "distance_to_the_conduction_bottom_of_the_other_spin_eV": 0.99, "hole_mass_mₑ": 0.91, "hole_masses_by_direction_mₑ": {"at 2° from [10−1]": 0.52, "along b": 0.87, "at 6° from [101]": 4.5}, "hole_mass_within_layers_mₑ": 0.86, "hole_density_of_states_mass_mₑ": 1.6, "effective_density_of_valence_states_at_300_K_per_cm3": 5.1e+19, "valence_top_at": "near k = (0.13, 0, −0.37)", "distance_to_the_next_valence_band_of_its_spin_eV": 0.06, "distance_to_the_valence_top_of_the_other_spin_eV": 0.25}, "ground_state": {"method": "r²SCAN+rVV10", "program": "dft", "energy_above_hull_meV_per_atom": 130, "magnetic_order": "ferromagnetic"}, "notes_on_the_results": {"notes": ["Spin–orbit coupling, which is left out, takes much of r²SCAN+rVV10's gap, so the real masses may be far from these, and even several times lighter.", "HSE06 leaves no gap, so the real crystal may be a semimetal without these band edges."]}, "run_times": {"this_property": ["r²SCAN+rVV10 single point with band energies, 6 runs (6 atoms, 240 k-points, spin-polarised): from 2.5 min (bands at 255 k-points) to 4.5 min (bands at 320 k-points) on 16 vCPUs (Intel Xeon), summing to 20 min.", "BoltzTraP2, band interpolation and Boltzmann transport (6 atoms, 7 bands, 602 irreducible k-points): 8 s on 4 vCPUs (Intel Xeon).", "Together these used 5.3 vCPU-hours."]}}